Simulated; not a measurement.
{"formula": "K3GdBr6", "space_group": "C2", "property": "relaxed structure and formation energy", "method": {"name": "r²SCAN+rVV10", "program": "dft"}, "notes": ["A learned potential took the relaxation's first steps, and DFT finished it. No distortion of lower symmetry was looked for, except any that an order of spins or orbitals brings, so the crystal may be unstable against one.", "The hull is built from a list of measured and predicted phases of these elements, in the same method. Most of those were relaxed by a learned potential and then loosely by DFT, which in a few left the potential's cell as it was.", "A label such as K1 counts that element's sites, in the structure's order.", "Our list of phases has no other structure of this formula, so none was compared.", "The gap of a halide in r²SCAN+rVV10 is typically 25 to 35% too narrow, by our tests.", "r²SCAN+rVV10 can choose the wrong magnetic order, or give one to a crystal that really has none."], "caution": "Some of these results are doubtful; see the notes after them.", "structure": {"cell": {"a": 8.008, "b": 13.444, "c": 7.681, "beta": 110.86}, "sites": [["K", "2a", 0, 0, 0], ["K", "2a", 0, 0.324, 0], ["K", "2b", 0, 0.8437, 0.5], ["Gd", "2a", 0, 0.6581, 0], ["Br", "4c", 0.2075, 0.6615, 0.7689], ["Br", "4c", 0.2223, 0.8084, 0.2252], ["Br", "4c", 0.2287, 0.5103, 0.2281]], "relaxed_in": "r²SCAN+rVV10", "before_relaxation": {"source": "a calculated one, made by putting other elements into a structure from the Materials Project or the Crystallography Open Database and relaxing it with the learned potential PET-OMat", "space_group": "C2", "cell": {"a": 8.189, "b": 13.881, "c": 8.015, "beta": 110.58}, "sites": [["K", "2a", 0, 0, 0], ["K", "2a", 0, 0.3268, 0], ["K", "2b", 0, 0.8389, 0.5], ["Gd", "2a", 0, 0.6582, 0], ["Br", "4c", 0.2103, 0.6644, 0.7825], ["Br", "4c", 0.2126, 0.8063, 0.2175], ["Br", "4c", 0.2249, 0.5126, 0.2175]]}}, "values": {"formation_energy_eV_per_atom": -2.018, "energy_above_hull_meV_per_atom": 60, "cohesive_energy_eV_per_atom": 3.61, "band_gap_eV": 3.69, "gap_is_direct": false, "least_direct_gap_eV": 3.74, "density_g_per_cm3": 3.24, "volume_Å3_per_atom": 38.63, "magnetic_order": "ferromagnetic", "kind_of_order_is_decided_in_this_method": false, "net_moment_μB_per_formula_unit": 7.0, "dimensions_of_bonding": 3, "is_polar": true, "nearest_neighbours_Å": {"Gd–Br": 2.83, "K–Br": 3.22}, "neighbours": {"K1, K2 and K3": "6 Br at 3.22 to 3.30 Å [KBr₆ octahedron, angles 75 to 100°]", "Gd": "6 Br (2 at 2.83 and 4 at 2.84 Å) [GdBr₆ octahedron]", "Br1, Br2 and Br3": "1 Gd at 2.83 to 2.84 Å and 3 K at 3.22 to 3.30 Å"}, "lowest_mixture_of_other_formulas": [{"formula": "K2GdBr5", "space_group": "Pnma", "share_of_atoms": 0.8, "formation_energy_eV_per_atom": -2.102, "structure_is_by_analogy": true}, {"formula": "KBr", "space_group": "Fm-3m", "share_of_atoms": 0.2, "formation_energy_eV_per_atom": -1.979, "structure_is_from": "the Materials Project"}], "energy_above_that_mixture_meV_per_atom": 60}, "notes_on_the_results": {"notes": ["The formation energy is relative to bcc K, ferromagnetic hcp Gd and solid Br₂.", "The magnetic order is undecided, since the lowest states are too close to rank with confidence. The spins lie 7.7 Å or more apart and hardly couple, so they would be paramagnetic at all but the lowest temperatures.", "The band gap runs from the top of the valence bands at Γ in the majority spin to the bottom of the conduction bands at the zone-boundary point k = (0.5, 0.5, −0.5) in the other. The least direct gap within one spin lies at the zone-boundary point k = (0.5, 0.5, −0.5). Here k is in the reciprocal axes of the conventional cell."], "on_the_method": {"known_error": "On compounds with a large volume per atom in our tests, it missed measured formation enthalpies by 0.06 eV per atom and volumes by 1.7% on average. Its competing phases and elements may have used any of our builds. Put on one zero, their energies agreed within 0.13 meV per atom in nine of ten, but about one magnetic run in fifty ended in another state."}}, "run_times": {"relaxation_and_ground_state": ["r²SCAN+rVV10 single point, 12 runs (spin-polarised): from 11 s (10 atoms, 24 k-points, light settings) to 1.8 min (20 atoms, 12 k-points, light settings) on 4 vCPUs, summing to 6.1 min.", "r²SCAN+rVV10 relaxation (10 atoms, 3×3×3 k-mesh, spin-polarised, 6 steps): 35 s on 4 vCPUs (AMD EPYC 9R45).", "r²SCAN+rVV10 relaxation, 2 runs (spin-polarised, 2 steps): 3 s (10 atoms, 5×5×5 k-mesh) and 5 s (20 atoms, 90 k-points) on one H100 GPU.", "r²SCAN+rVV10 relaxation (10 atoms, 180 k-points, spin-polarised, 2 steps): 24 s on 16 vCPUs (Intel Xeon 6975P-C).", "r²SCAN+rVV10 single point with band energies (10 atoms, 180 k-points, bands at 83 k-points, spin-polarised): 3.8 min on 4 vCPUs (Intel Xeon Platinum 8175M).", "r²SCAN+rVV10 single point with band energies (10 atoms, 180 k-points, bands at 47 k-points, spin-polarised): 32 s on 16 vCPUs (AMD EPYC).", "Together these used 57 vCPU-minutes and 8 s of an H100."]}}